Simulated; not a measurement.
{"formula": "SrCaMgSi2O7", "space_group": "P2_1", "property": "lattice thermal conductivity", "of": {"temperature_K": 600}, "method": {"name": "the phonons' Boltzmann equation with three-phonon, four-phonon and isotope scattering, and wave-like tunnelling between branches, on forces from r²SCAN", "program": "The DFT code, phono3py 4.13 and FourPhonon 1.3, with our own scripts for the force constants", "known_error": "In our tests near 300 K, some in PBEsol, crystals that were too anharmonic for this method or had imaginary modes came out at 0.3 to 4 times the measured value."}, "notes": ["Sr and Ca are ordered here on sites with like surroundings, over which a real sample may mix them at random. The conductivity is the ordered model's. Scattering by disorder is left out, so the disordered alloy's may be several times lower, above all where it mixes unlike masses.", "An element's sites are numbered in the order in which the structure lists them.", "Wavevectors q are in the reciprocal axes of the conventional cell.", "The remaining notes are on the crystal's structure and ground state.", "The gap in r²SCAN is typically 20 to 30% too narrow, by our tests."], "caution": "Some of these results are doubtful; see the notes after them.", "structure": {"cell": {"a": 5.075, "b": 7.948, "c": 7.895, "beta": 91.08}, "sites": [["Sr", "2a", 0.0132, 0, 0.0874], ["Ca", "2a", -0.005, 0.6573, 0.4153], ["Mg", "2a", 0.4963, 0.8335, 0.7464], ["Si", "2a", 0.4296, 0.4766, 0.6015], ["Si", "2a", 0.4448, 0.1958, 0.8803], ["O", "2a", 0.2395, 0.696, 0.1216], ["O", "2a", 0.255, 0.9834, 0.3997], ["O", "2a", 0.2777, 0.4168, 0.429], ["O", "2a", 0.2941, 0.0247, 0.8207], ["O", "2a", 0.2835, 0.6486, 0.6606], ["O", "2a", 0.3112, 0.2546, 0.056], ["O", "2a", 0.3258, 0.3344, 0.7402]], "relaxed_in": "r²SCAN", "starting_structure": "a calculated one from the Materials Project"}, "values": {"conductivity_W_per_m_K": null}, "ground_state": {"method": "r²SCAN", "program": "dft", "energy_above_hull_meV_per_atom": 11, "magnetic_order": "none"}, "notes_on_the_results": {"notes": ["The conductivity isn't settled, since at 600 K the calculated widths of its phonons are on average 13.1% of their frequencies, and we trust this perturbation theory only up to 8%. Without four-phonon scattering, whose calculated rates are unsure once they are so high, the mean width would be 8.7%. The fitted force constants give no imaginary phonon.", "The solution itself came to 1.20 W/(m K), as a mean over directions. That and the figures below may be far off, and count as no values. In our tests, crystals that were too anharmonic mostly came out at 0.4 to 0.9 times their measured conductivities, but CuI at 4 times. The force constants were fitted to the forces in 142 randomly displaced supercells, with Born charges found by perturbation theory with r²SCAN.", "By direction, the solution came to 0.84 W/(m K) along a, 1.40 along b and 1.36 along c.", "The heat capacity is 2.77 MJ/(m³ K). In displacements as large as classical thermal motion's, the cubic forces are 20% of the harmonic ones. The strongest bonds set that figure, which says little of a loosely held atom. Over all the modes, most of which carry little heat, the phonons' widths are on average 13.1% of their frequencies, and would be 8.7% without four-phonon scattering. Four-phonon collisions make 30% of the scattering of those that carry the heat.", "Half of the heat is carried by phonons below 160 cm⁻¹, and nine tenths below 569, in a spectrum that reaches 1084 and whose widest gap runs from 673 to 848. Half is carried by free paths of over 0.60 nm, in modes that hold 3.4% of the heat capacity. Half is carried by phonons that are faster than 2.3 km/s, and half by those that live longer than 0.28 ps. These medians follow whichever modes still carry the heat, so more scattering can raise them.", "By frequency, in steps of 200 cm⁻¹ from zero, the shares of the heat are 54, 22, 15, 2, 2 and 5%. By branch, counted from the lowest at each wavevector, the first 6 carry 9, 22, 9, 2, 1 and 1%, and the other 66 together 56%.", "These are the 8 modes with the largest shares of the heat on this mesh of 225 wavevectors, each with its number of equivalent wavevectors, its frequency, speed and lifetime, and their joint share: branch 2 at q = (0, 1/5, 0), ×2, 35 cm⁻¹, 4.0 km/s, 4.6 ps, 5.0%; branch 2 at q = (1/9, 1/5, 0), ×4, 43 cm⁻¹, 3.7 km/s, 3.0 ps, 4.4%; branch 2 at q = (1/9, 0, 1/5), ×2, 43 cm⁻¹, 3.7 km/s, 2.9 ps, 2.1%; branch 3 at q = (1/9, 0, 0), ×2, 48 cm⁻¹, 6.2 km/s, 0.99 ps, 2.1%; branch 3 at q = (0, 1/5, 0), ×2, 54 cm⁻¹, 4.9 km/s, 1.3 ps, 2.1%; branch 1 at q = (1/9, 1/5, 0), ×4, 41 cm⁻¹, 3.4 km/s, 1.5 ps, 1.8%; branch 2 at q = (1/9, 0, 0), ×2, 25 cm⁻¹, 3.3 km/s, 2.5 ps, 1.5%; branch 2 at q = (0, 1/5, 1/5), ×4, 40 cm⁻¹, 2.9 km/s, 1.5 ps, 1.4%. The modes nearest Γ also stand for the longer waves that the mesh misses, so their shares, and those of the lowest frequencies, depend on the mesh. The four-phonon rates are sampled at random, so the lifetime and share of a mode that is scattered mostly that way can be far off.", "It would be 18% higher without four-phonon scattering, the same with one isotope of each element, and the same by relaxation times. Tunnelling between modes gives 72% of it, or 0.86 W/(m K), which is left out of the shares of the heat above. Our own correction for the longest sound waves, which phono3py's mesh samples poorly, gives 3% of the conductivity. In grains of 100 nm, whose walls scatter every phonon, it is 1.19 W/(m K), or 99% as much. That includes 0.86 W/(m K) of tunnelling, which was calculated again with the walls' scattering added to the modes' widths. Of the heat in those grains, tunnelling aside, half is carried below 174 cm⁻¹ and nine tenths below 594, and the lowest three branches carry 38%. With tunnelling, the conductivity within such a grain is 0.83 W/(m K) along a, 1.38 along b and 1.35 along c. Tunnelling isn't calculated again for the mean values without four-phonon scattering and with one isotope of each element, but is held at 0.86 W/(m K).", "By the fitted force constants, the lowest optical mode at Γ is 67 cm⁻¹, with 49% of its kinetic energy on O (14% on O5) and 32% on Ca; and the lowest mode of the waves that double the cell, at q = (0, 0, 1/2), is 37 cm⁻¹, with 54% of its kinetic energy on O (18% on O5 and 11% on O3), 28% on Ca and 11% on Si. Under 40 cm⁻¹ the fit can be off by tens of cm⁻¹, and can hide a weak instability. A mode can be low because its atoms are heavy, so these shares needn't show which atom is held most loosely.", "At 600 K its phonons are strongly damped. Heat then also shifts their frequencies, which is left out, and can change the value by a third or more.", "A separate calculation of its harmonic spectrum, by frozen waves, found no imaginary mode at its own wavevectors."]}, "run_times": {"this_property": ["Drawing of randomly displaced supercells: 4 s on 4 vCPUs (AMD EPYC).", "r²SCAN single point, 146 runs: from 7 s (72 atoms, 4 k-points) to 32 s (120 atoms, 2×2×2 k-mesh) on 16 vCPUs (AMD EPYC), summing to 32 min.", "r²SCAN DFPT permittivity and Born charges with their ground state (24 atoms, 36 k-points, further k-points of its own for the field's response): 21 s on 16 vCPUs (AMD EPYC).", "phono3py and FourPhonon, phonon Boltzmann transport with three-phonon scattering and randomly sampled four-phonon processes, after a fit of force constants to given forces (24 atoms, 225 three-phonon q-points): 18 min on 16 vCPUs (AMD EPYC).", "Together these used 13 vCPU-hours."]}}